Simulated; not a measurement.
{"formula": "La6Co2Sb", "space_group": "Immm", "property": "orbital make-up of the electronic states", "method": {"name": "r²SCAN, with Löwdin's projections of the states", "program": "our DFT code", "known_error": "In our tests on 61 crystals, our DFT code and VASP agreed within 0.05 eV on a centre and 1 point on a share nine times in ten, but another choice of orbitals often changes a share by 10 to 60% of itself, and typically moves a centre by 0.1 eV, or by 0.3 for an early metal's d and 0.7 for a metal's p."}, "notes": ["Our DFT code projects the states on free atoms' orbitals, made orthogonal by Löwdin's method, and our own script averages over energy, so counts and shares are approximate.", "A shell's centre is the mean energy of the middle 80% of its filled states, over all its element's atoms, and its marks are the means around their 10% and 90% points. Its count includes its share of the bonds, so a formally empty shell has one too.", "Energies are from the Fermi level, and states are counted down to −12 eV, or −17 for La 5d, Sb 5s and Sb 5p. A shell may have gaps between its marks, so its centre is a mean and needn't be a level. Weight in a distant band can pull a mark far out, and the centre too.", "Densities of states are of both spins, and are converged to about 5%, except beside narrow peaks and in dips. Those at the Fermi level are averaged over about 0.1 eV, so beside a steep edge they take in its tail.", "The rest of the states lies in shells that aren't named, such as most elements' outer s, or in no orbital, as between the atoms. Most metals' empty p shells aren't projected on, so their neighbours' counts and shares take in part of that weight.", "The d shell of La is wide enough to take in part of the neighbours' states, so its weight in the filled states and at the Fermi level can be too high.", "The f shell of La is empty in the free atom, so its count is mixed in from other states, and its weight in the filled states and at the Fermi level depends much on the projection.", "These states are calculated without spin–orbit coupling, which would split Sb 5p.", "The remaining notes are on the crystal's structure and ground state.", "r²SCAN puts the magnetic metals Cr, Fe and Co too low in energy beside many of their compounds, so one that has been made can seem unstable, most of all where that element is among its competing phases."], "caution": "The crystal's structure or ground state is in some doubt; see the notes after the results.", "values": {"filled_shells": {"La 5d": {"electrons_per_atom": 2.3, "centre_eV": -1.58, "lower_mark_eV": -3.3, "upper_mark_eV": -0.3}, "La 4f": {"electrons_per_atom": 0.2, "centre_eV": -1.28, "lower_mark_eV": -2.5, "upper_mark_eV": -0.2}, "Co 3d": {"electrons_per_atom": 7.9, "centre_eV": -1.55, "lower_mark_eV": -2.2, "upper_mark_eV": -0.8}, "Sb 5s": {"electrons_per_atom": 1.5, "centre_eV": -9.36, "lower_mark_eV": -9.5, "upper_mark_eV": -8.7}, "Sb 5p": {"electrons_per_atom": 3.7, "centre_eV": -2.7, "lower_mark_eV": -3.4, "upper_mark_eV": -1.3}}, "states_at_the_fermi_level_per_eV_per_atom": 0.83, "mean_states_per_eV_per_atom_in_ranges_from_the_fermi_level": {"−1.5 to 0 eV": 1.17, "−0.3 to 0 eV": 0.81, "0 to 0.3 eV": 0.92, "0 to 1.5 eV": 1.38}, "shares_at_the_fermi_level_percent": {"La 5d": 67, "Co 3d": 10, "La 4f": 7, "Sb 5p": 2, "the rest": 13}, "states_at_the_fermi_level_per_eV_per_atom_of_its_element": {"La 5d": 0.83, "La 4f": 0.082, "Co 3d": 0.39, "Sb 5s": 0.02, "Sb 5p": 0.16}}, "structure": {"cell": {"a": 9.336, "b": 10.431, "c": 10.923}, "sites": [["La", "8l", 0, 0.2005, 0.277], ["La", "8m", 0.3053, 0, 0.3262], ["La", "8n", 0.1927, 0.1734, 0], ["Co", "4g", 0, 0.3646, 0], ["Co", "4i", 0, 0, 0.1404], ["Sb", "2b", 0, 0.5, 0.5], ["Sb", "2c", 0.5, 0.5, 0]], "relaxed_in": "r²SCAN", "starting_structure": "a calculated one from the Alexandria database"}, "ground_state": {"method": "r²SCAN", "program": "our DFT code", "energy_above_hull_meV_per_atom": 127, "magnetic_order": "none"}, "notes_on_the_results": {"notes": ["Within 1.5 eV of the Fermi level the density of states, per eV and atom and averaged over about 0.1 eV, is highest (2.21) at the lower end of that range. Within 1.5 eV of the Fermi level it is lowest (0.78) at −0.15 eV.", "The remaining notes are on the crystal's structure and ground state.", "Started from a learned potential's guess instead, DFT relaxes the crystal into another form, with space group Immm and 29.80 Å³ per atom, which is 5 meV per atom lower, and which the energy above the hull doesn't count."]}, "run_times": {"this_property": ["Our DFT code, r²SCAN single point with density of states (18 atoms, 5×5×5 k-mesh, 10×10×10 k-mesh for the density of states): 7.7 min on 16 vCPUs (Intel Xeon)."]}}